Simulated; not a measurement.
{"formula": "Li3N", "space_group": "P6/mmm", "property": "how the gap and the moments change with volume and pressure", "method": {"name": "a calculation under pressure, starting from the crystal as relaxed in vdW-DF3-opt2", "program": "VASP 6.6.1", "run_in": "vdW-DF3-opt2", "as_run": ["VASP calculated the response to pressure, in vdW-DF3-opt2."], "in_general": "The crystal is held at 2% less and more volume, or 1% if its gap is narrow, with its shape and atoms relaxed, in the ground state's own method and magnetic order. The gap is that method's own, and not a hybrid's. No slope counts where the two sides differ widely, as when another band edge or spin state takes over. Our DFT code or VASP gives each cell's forces, stress, moments and levels. Our DFT code relaxes the atoms, and our own scripts do so for VASP, whose stress they correct for its cutoff. They also choose the cells and take differences."}, "notes": ["These calculations were built for searches that have targets. A number that is said to meet or count for no target, or not to be judged, is one that we don't rely on."], "structure": {"cell": {"a": 3.606, "c": 3.851}, "sites": [["Li", "1a", 0, 0, 0], ["Li", "2d", "1/3", "2/3", 0.5], ["N", "1b", 0, 0, 0.5]], "relaxed_in": "vdW-DF3-opt2", "starting_structure": "a measured one from the Crystallography Open Database"}, "values": {"gap's_slope_with_the_logarithm_of_the_volume_in_eV": null, "gap's_slope_with_pressure_in_meV_per_GPa": null, "least_direct_gap's_slope_with_the_logarithm_of_the_volume_in_eV": -2.95, "growth_of_the_moments_for_1%_more_volume_in_%": null, "bulk_modulus_under_hydrostatic_pressure_in_GPa": 56}, "notes_on_the_results": {"notes": ["VASP calculated the response to pressure, in vdW-DF3-opt2.", "Under pressure: with 2% less and more volume (steps of 0.02 in ln V), and the shape and atoms relaxed, the pressure changes by +1.15 and −1.07 GPa, which is a bulk modulus of 55.6 GPa. Each 1% of volume changes a by 0.33% and c by 0.34%.", "The vdW-DF3-opt2 gap changes by −5 meV when squeezed and by −54 meV when stretched. Those make no single slope, as the bottom of the conduction bands moves to another k-point when squeezed. The squeezed side alone gives a dE/d ln V of 0.26 eV and the stretched side −2.68, and neither counts for a target.", "The least direct gap changes by +59 meV when squeezed and by −58 meV when stretched, so its dE/d ln V is −2.95 eV and its dE/dP is 53.0 meV per GPa."]}, "run_times": {"this_calculation": ["The learned potential PET-OMat, finite-difference Hessian to precondition DFT's relaxation, 5 runs (4 atoms): 1 s each on 4 vCPUs (Intel Xeon), summing to 5 s.", "VASP, vdW-DF3-opt2 relaxation in a fixed cell, 5 runs (4 atoms, 10×10×10 k-mesh, 1 step): 14 to 24 s each on 16 vCPUs, summing to 87 s.", "VASP, vdW-DF3-opt2 single point with band energies, 3 runs (4 atoms, 294 k-points, bands at 58 k-points): 17 to 19 s each on 16 vCPUs, summing to 54 s.", "Together these used 38 vCPU-minutes."]}}